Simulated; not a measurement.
{"formula": "Sr2ScWO6", "space_group": "R-3", "property": "vacancy", "of": {"defect": "Sr vacancy", "charge": 0}, "method": {"name": "r²SCAN+U (U = 3 eV on W) supercell, relaxed in a fixed cell", "program": "dft", "known_error": ""}, "notes": ["Only the neutral defect was calculated, though in a crystal with a gap a charged one may cost less.", "The values leave out spin–orbit coupling.", "The remaining notes are on the crystal's structure and ground state.", "The gap in r²SCAN+U may be too narrow, but a U on Mo or W can also open a gap in a crystal that is really a metal.", "The magnetic orders were compared without spin–orbit coupling, which is strong on W, and can change which is lowest.", "r²SCAN+U can choose the wrong magnetic order, or give one to a crystal that really has none.", "A U can give moments to a compound with one d electron that really has none, as it does the metal SrVO₃, and VO₂, whose ions really pair.", "With a U, an order of the d orbitals can distort a crystal far more than it really does."], "caution": "The crystal's structure or ground state is in some doubt; see the notes after the results.", "values": {"formation_energy_with_its_atom_put_in_its_element_eV": null, "element_as": null, "change_of_net_moment_muB": null}, "structure": {"cell": {"a": 5.735, "c": 13.625}, "sites": [["Sr", "6c", 0, 0, 0.251], ["Sc", "3a", 0, 0, 0], ["W", "3b", 0, 0, 0.5], ["O", "18f", 0.0079, 0.4502, 0.2467]], "relaxed_in": "r²SCAN+U (U = 3 eV on W)", "starting_structure": "a calculated one, made by putting other elements into a structure from the Materials Project or the Crystallography Open Database and relaxing it with the learned potential PET-OMat"}, "ground_state": {"method": "r²SCAN+U", "program": "dft", "energy_above_hull_meV_per_atom": 0, "magnetic_order": "antiferromagnetic"}, "notes_on_the_results": {"notes": ["Its energy isn't settled. It changes how the orbitals are filled over 5.0 Å away, so the supercell has left the crystal's state. In a supercell of 80 atoms that repeats every 11.2 Å, the calculation gave 3.79 eV for the vacancy, against fcc Sr (space group Fm-3m, ferromagnetic in r²SCAN, unlike the real metal; the moments lower that metal by about 8 meV per Sr atom). The vacancy is set against the supercell relaxed without it, which lies 0.08 eV under the undistorted crystal. A lone vacancy's energy in this crystal may be very different, so nothing here counts as a value. A learned potential (PET-OMat) gave DFT its first guess. Two further starting structures for DFT had a new bond between two of the vacancy's anions. Those gave no clearly lower form.", "The remaining notes are on the crystal's structure and ground state.", "The crystal's relaxation began in space group I4/m with 10 atoms in the primitive cell, and didn't keep that symmetry.", "The lowest calculated mixture of competing phases rests on the fitted energy of W, with which that metal's compounds are usually off by 0.1 eV for each of its atoms, and seldom by over 0.3. Alloys and other metal-rich compounds of W are left out in r²SCAN+U, and one of them might lower the mixture."]}, "run_times": {"this_property": ["The learned potential PET-OMat, relaxations of a supercell with a vacancy (79 atoms, 1 defect position): 3.3 min on 16 vCPUs (AMD EPYC).", "r²SCAN+U relaxation in a fixed cell, 10 runs (12 k-points, spin-polarised): from 3.4 min (79 atoms, 9 steps) to 13 min (79 atoms, 28 steps) on 16 vCPUs (AMD EPYC), summing to 84 min.", "r²SCAN+U single point, 5 runs (spin-polarised): from 13 s (20 atoms, 48 k-points) to 5.7 min (80 atoms, 48 k-points) on 16 vCPUs, summing to 15 min.", "Together these used 27 vCPU-hours.", "Its runs, timed or not, include those on the perfect crystal, but not any shared ones behind its element's energy."]}}